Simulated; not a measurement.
{"formula": "Y2GeSi", "space_group": "Pmc2_1", "property": "relaxed structure and formation energy", "method": {"name": "r²SCAN", "program": "dft", "known_error": "On alloys and other crystals with few anions or none in our tests, it missed measured formation enthalpies by 0.05 eV per atom and volumes by 1.5% on average. Its competing phases and elements may have used any of our builds. Put on one zero, their energies agreed within 0.13 meV per atom in nine of ten, but about one magnetic run in fifty ended in another state."}, "notes": ["A learned potential took the relaxation's first steps, and DFT finished it. No distortion of lower symmetry was looked for, except any that an order of spins or orbitals brings, so the crystal may be unstable against one.", "The hull is built from a list of measured and predicted phases of these elements, in the same method. Most of those were relaxed by a learned potential and then loosely by DFT, which in a few left the potential's cell as it was.", "In our tests the cohesive energies of 22 transition metals missed by 0.4 eV per atom on average, and a compound carries its elements' errors in proportion.", "The states at the Fermi level are averaged over about 0.1 eV.", "A label such as Y1 counts that element's sites, in the structure's order.", "The formation energy is relative to hcp Y (ferromagnetic in r²SCAN, unlike the real metal; the moments lower that metal by about 40 meV per Y atom), diamond Ge and diamond Si."], "structure": {"cell": {"a": 3.886, "b": 5.743, "c": 7.954}, "sites": [["Y", "2a", 0, 0.1313, 0], ["Y", "2b", 0.5, 0.3642, 0.3595], ["Ge", "2a", 0, 0.3848, 0.641], ["Si", "2b", 0.5, 0.1149, 0.7201]], "relaxed_in": "r²SCAN", "before_relaxation": {"source": "a guess, made by putting other elements into another crystal's structure, and relaxing or resizing it with learned potentials", "space_group": "Pmc2_1", "cell": {"a": 3.884, "b": 5.741, "c": 7.979}, "sites": [["Y", "2a", 0, 0.1308, 0], ["Y", "2b", 0.5, 0.3657, 0.3556], ["Ge", "2a", 0, 0.3818, 0.6374], ["Si", "2b", 0.5, 0.1162, 0.7205]]}}, "values": {"formation_energy_eV_per_atom": -0.931, "energy_above_hull_meV_per_atom": 7, "cohesive_energy_eV_per_atom": 5.13, "band_gap_eV": 0.0, "states_at_fermi_level_per_eV_per_atom": 0.43, "unenhanced_sommerfeld_coefficient_mJ_per_K2_per_mol_of_atoms": 1.01, "density_g_per_cm3": 5.21, "volume_Å3_per_atom": 22.19, "magnetic_order": "none", "dimensions_of_bonding": 3, "is_polar": true, "nearest_neighbours_Å": {"Ge–Si": 2.56, "Y–Si": 2.96}, "neighbours": {"Y1": "4 Si (2 at 2.96 and 2 at 2.97 Å), 3 Ge (1 at 3.00, 1 at 3.17 and 1 at 3.21 Å) and 6 Y (2 at 3.62, 2 at 3.66 and 2 at 3.71 Å)", "Y2": "3 Si (1 at 2.97, 1 at 3.19 and 1 at 3.21 Å), 4 Ge (2 at 2.97 and 2 at 2.98 Å) and 6 Y (2 at 3.62, 2 at 3.66 and 2 at 3.71 Å)", "Ge": "2 Si at 2.56 Å (99° apart) and 7 Y at 2.97 to 3.21 Å", "Si": "2 Ge at 2.56 Å (99° apart) and 7 Y at 2.96 to 3.21 Å"}, "shortest_distances_of_other_pairs_Å": {"Ge–Ge": 3.89, "Si–Si": 3.89}, "lowest_mixture_of_other_formulas": [{"formula": "YGe", "space_group": "Cmcm", "share_of_atoms": 0.5, "formation_energy_eV_per_atom": -0.977, "structure_is_from": "the Materials Project"}, {"formula": "YSi", "space_group": "Cmcm", "share_of_atoms": 0.5, "formation_energy_eV_per_atom": -0.9, "structure_is_from": "the Materials Project"}], "energy_above_that_mixture_meV_per_atom": 7}, "notes_on_the_results": {"notes": ["Another structure of this formula, one built by analogy with a form of Tb₂GeSi, in space group Amm2, is level with the crystal, and has nearly the same volume.", "The relaxed crystal is itself among the listed phases, one built by analogy with a form of Ce₂GeSi.", "No lower state came from starting with parallel spins."]}, "run_times": {"relaxation_and_ground_state": ["The learned potential PET-MAD, first guess at the structure, which DFT may not use (8 atoms): 11 s on 4 vCPUs (Intel Xeon).", "r²SCAN single point, 5 runs (8 atoms): from 16 s (200 k-points, light settings) to 34 s (200 k-points, spin-polarised, light settings) on 4 vCPUs (Intel Xeon), summing to 2.3 min.", "r²SCAN relaxation (8 atoms, 210 k-points, 6 steps): 14 s on 16 vCPUs (Intel Xeon).", "r²SCAN single point with band energies (8 atoms, 240 k-points, bands at 240 k-points): 13 s on 16 vCPUs (Intel Xeon).", "Together these used 17 vCPU-minutes."]}}